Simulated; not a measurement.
{"formula": "Mg2V2O7", "space_group": "P2_1/c", "property": "refractive index and optical absorption", "method": {"name": "r²SCAN by independent particles, moved to HSE06's gap, without excitons, local fields, phonons or spin–orbit coupling", "program": "dft", "known_error": "In our tests on 54 crystals with direct gaps over 1.2 eV, it missed the refractive index measured below the gap by 3% on average, while Abbe numbers were about a quarter too high, and absorption near the edge was often only half the measured."}, "notes": ["The onsets share the error of HSE06's gap. In our tests on 35 oxides of early transition metals to which it gave over 4 eV, HSE06's gap was always wider than the measured one, mostly an edge of absorption, by 1.0 eV on average.", "Coordinates of k are in the reciprocal axes of the conventional cell.", "The remaining notes are on the crystal's structure and ground state.", "In our tests on thirteen oxides of pentavalent V, the gap in r²SCAN was from 13% narrower than the measured one to 30% wider, and more often wider."], "structure": {"cell": {"a": 6.602, "b": 8.388, "c": 9.457, "beta": 100.71}, "sites": [["Mg", "4e", 0.1469, 0.1215, 0.4637], ["Mg", "4e", 0.3077, 0.1105, 0.1811], ["V", "4e", 0.1931, 0.02, 0.8143], ["V", "4e", 0.3595, 0.7419, 0.0308], ["O", "4e", 0.0288, 0.0781, 0.2472], ["O", "4e", 0.149, 0.6216, 0.9956], ["O", "4e", 0.1718, 0.1309, 0.9598], ["O", "4e", 0.2519, 0.1406, 0.6845], ["O", "4e", 0.3226, 0.6278, 0.652], ["O", "4e", 0.3917, 0.6297, 0.3767], ["O", "4e", 0.4295, 0.1307, 0.399]], "relaxed_in": "r²SCAN", "starting_structure": "a measured one from the Crystallography Open Database"}, "values": {"refractive_index_at_long_wavelengths": 2.0, "electronic_permittivity": 3.99, "refractive_index_at_589_nm": 2.05, "refractive_index_at_589_nm_by_polarisation": {"at 37° from a": 2.01, "at 48° from c": 2.06, "along b": 2.08}, "birefringence_at_long_wavelengths": 0.069, "birefringence_at_589_nm": 0.078, "abbe_number": 25, "onset_of_direct_absorption_at_1_per_μm_eV": 4.83, "onset_above_band_gap_eV": 0.05, "onset_of_direct_absorption_at_10_per_μm_eV": 4.99, "direct_absorption_at_589_nm_per_μm": 0, "efficiency_of_an_ideal_solar_cell_0.5_μm_thick_by_direct_absorption_percent": 0.0}, "ground_state": {"method": "r²SCAN", "program": "dft", "energy_above_hull_meV_per_atom": 0, "magnetic_order": "none"}, "notes_on_the_results": {"notes": ["Every transition is moved up by 1.23 eV, which makes the least direct gap 4.80 eV, as in HSE06. That is also its band gap, to within 0.02 eV.", "The transition across r²SCAN's least direct gap, at a point near k = (0.15, 0, 0.02), is weak: its Kane energy 2|p|²/m is 0.05 eV, as a mean over polarisations. That is summed over the 2 transitions within about 0.03 eV of the lowest. The first transition at that point whose mean Kane energy is 1 eV or more lies 0.84 eV higher.", "The polarisations' onsets lie close together: their spread, from where one reaches 1 per μm to where all do, is 0.07 eV.", "Up to 12 eV, the mean ε₂, smoothed, has peaks of 5.3 at 6.1 eV, 5.2 at 7.6 eV and 5.5 at 8.8 eV."]}, "run_times": {"this_property": ["HSE06 single point with band energies (44 atoms, 12 k-points, bands at 3 k-points): 45 s on 16 vCPUs (AMD EPYC).", "r²SCAN single point with independent-particle optics, 2 runs (44 atoms, 36 k-points): 27 s (1 k-point for the optics, 111 empty bands) and 12 min (157 empty bands) on 16 vCPUs (AMD EPYC).", "Together these used 3.6 vCPU-hours."]}}